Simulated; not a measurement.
{"fragment": "H", "formula": "H", "covered_by": "F*, 12 in the cell, or 7.6 a nm²", "face": "PtSi(011)", "about": "Part of a network of reactions for the thermal atomic layer deposition of PtSi on itself. The slab was cut from the crystal at rev-vdW-DF2's lattice (a = 5.657, b = 3.626, c = 5.967 Å), and is 8.2 Å thick, with its lowest 50% of atoms held and Si outermost. In rev-vdW-DF2 it had the lowest surface energy of 37 endings of 9 low-index faces that aren't polar, each in its smallest cell, at chemical potentials midway between those of the film's equilibria with its two neighbouring solids. In rev-vdW-DF2's tests of this slab with Cl, CO and an adatom, a finer k-mesh than the energies' moved an energy of adsorption by up to 0.02 eV (1.4%), and more held layers by 0.11 eV (9.7%), where the percentages are of those energies' mean size.", "method": "Plane-wave PAW DFT in our DFT code. rev-vdW-DF2 made the structures and vibrations, from starts that learned potentials proposed, and r²SCAN+rVV10, optB88-vdW and RPBE are single points on those structures. optB88-vdW is close kin to rev-vdW-DF2, so their agreement shows little. RPBE has no dispersion, so it binds large fragments too weakly, to the slab and to each other. A star marks what is adsorbed. Energies are electronic, with no zero-point energy unless they say so. PET-MAD ran with D3 dispersion. The slab is Pt48Si48, with its lowest 48 atoms held, in a cell of 1.58 nm² by 22.5 Å, with a dipole correction. Its k-mesh is 2×2 shifted for structures and 2×2 shifted for energies, which are extrapolated from a Gaussian smearing of 0.2 eV. Each energy had a search for lower electronic states. rev-vdW-DF2's also tested for a magnet, and the other methods have spin only where it found one. In a bond or a structure the slab's atoms are marked (s) and the layer's (l), and z is from the slab's highest atom under the layer alone. Atoms count as bonded within 1.22 times the sum of their covalent radii plus 0.1 Å, and hollows of different stacking aren't told apart. Wavenumbers are with the slab held still, so by the reduced mass the stretch of a bond to one of its atoms is too low, by up to about half where that atom is much the lighter. The layer is held still too, so the stretch of a heavy atom's bond to one of its light atoms can be several times too low. The layer's copies are spectators, and whatever the equation names is added to them. Every structure has that same count, which stay whole on the slab but are arranged anew, and its energy is taken against the layer alone, as its own search arranged it, which needn't be the lowest way. What is added can squeeze the spectators into the rest of a small cell, which can cost more than on a wide face at this coverage. Only a metal atom that is added, bare or in a complex, may bond to spectators, and not if one of its ligands is their like. Any other bond to one counts as another species, and so as another step. Whether such a layer would form, or last at a process's temperature, isn't tested here.", "the_layer_alone_in_rev-vdW-DF2": {"copies_by_their_bonds": {"F to 1 Si": 12}, "it_rebuilds_the_face": "It moves atoms of the slab by up to about 1.5 Å."}, "known_errors": ["Against 9 binding energies of H, O and small molecules on Ru, Rh and Ir, derived from measurements, the mean absolute error was 0.33 eV (29% of the mean size) in rev-vdW-DF2, 0.49 (43%) in r²SCAN+rVV10, 0.33 (29%) in optB88-vdW and 0.29 (25%) in RPBE. In rev-vdW-DF2, all of them were too strong. RPBE's error is mostly that of NH₃ and two alkanes, which it binds too weakly or not at all. In rev-vdW-DF2, 7 differences between them of over 0.2 eV (0.61 on average) were 25% off, and 100% had the right sign. So rev-vdW-DF2 missed our pass mark (0.2 eV and 25%, with differences under 50% off and 85% right in sign). Trends between faces are barely tested. No measured case had a halogen, a precursor or a large ligand, or was on Mo or a compound.", "That check is of clean faces. Among spectators only two values were checked, water's binding among O on Ru and CO's barrier to burning among O on Rh (with 0.44 of a layer, against the measured 0.5), and the mean absolute error was 0.18 eV (20% of the mean size) in rev-vdW-DF2, 0.33 (37%) in r²SCAN+rVV10, 0.18 (21%) in optB88-vdW and 0.27 (30%) in RPBE. These are too few for a pass.", "A lower arrangement may exist. A fragment that is no step's reactant has seldom had such a start.", "Of 161 random states and tops on covered faces, a search twice as long from another seed found one lower by over 0.1 eV for 29 (18%), by 1.12 eV at most, and only a higher one for 25. It found one for 1 of the 2 that had none.", "In 14 random cases with no spin in the narrower cells, VASP's r²SCAN+rVV10 gave the saddles' heights over their two ends within 0.008 eV of this program's on average (1.0% of their mean size), and 0.04 eV at worst."], "search": "The learned potential PET-MAD relaxed 116 starts, and then 96 changes to the lowest. Some were set aside, as one of the slab's atoms left its site (6 starts); a spectator rose out of contact with the slab (3 starts); it bonded to a spectator (1 start). Another learned potential relaxed the lowest again. DFT relaxed 5 of the proposed structures.", "reaction": "0.5 H2(g) → H*", "its_energy_eV": {"covered": {"rev-vdW-DF2": -0.02, "r²SCAN+rVV10": -0.07, "optB88-vdW": 0.03, "RPBE": 0.15, "range": "0.22 eV, of values near zero (0.10 eV without RPBE)", "signs": "differ, but only by RPBE's"}, "clean": {"rev-vdW-DF2": -0.64, "r²SCAN+rVV10": -0.82, "optB88-vdW": -0.64, "RPBE": -0.59}}, "rise_from_the_clean_face_eV": {"rev-vdW-DF2": 0.63, "r²SCAN+rVV10": 0.74, "optB88-vdW": 0.66, "RPBE": 0.75, "range": "0.12 eV, 17% of their mean size (0.11 eV without RPBE)", "signs": "agree"}, "in_rev-vdW-DF2": {"bonded": "H to 1 Pt", "bonded_on_the_clean_face": "H to 1 Si", "bonds_to_the_slab_Å": {"H1–Pt(s)": [1.59]}, "bader_charge_e": 0.02, "work_function_eV": {"the_layer_alone": 6.45, "with_it": 6.41}, "wavenumbers_cm-1": "411 573 2115", "to_the_nearest_spectators_Å": ["H1–F(l) 2.46", "H1–F(l) 2.77", "H1–F(l) 3.08"], "structure_Å": "H1 0.00 0.00 -0.44; Pt(s) 0.44 0.37 -1.92; F(l) 0.05 -2.19 0.69; F(l) -2.22 -0.89 0.95; F(l) 2.80 0.53 0.75"}, "notes_on_the_results": {"doubts": ["H*, with the layer, moves an atom of the slab by about 2.04 Å, so it doesn't simply lie on the face as that was cut.", "In rev-vdW-DF2 1 of 5 starts of H* didn't stay as they were. The lowest of those moved an atom of the surface by 2.2 Å, 0.07 eV above the given state."]}, "run_times": ["a search for a fragment's layers with the learned potential PET-MAD (120 atoms): 4,439 s on 16 vCPUs (AMD EPYC).", "anneals by molecular dynamics, and relaxations with a learned potential, and not DFT (108 atoms): 101 s on one shared H100.", "relaxations with a learned potential, and not DFT, 2 runs (108 to 109 atoms): 1 to 2 s each on one shared H100.", "rev-vdW-DF2 relaxation of a slab in our DFT code, 10 runs (108 to 109 atoms): 104 to 217 s each on 16 vCPUs (AMD EPYC, Intel Xeon).", "rev-vdW-DF2 single point on a slab in our DFT code, with a search for lower electronic states, 6 runs (108 to 109 atoms): 34 to 901 s each on 16 vCPUs (AMD EPYC, Intel Xeon).", "a search for a fragment's poses with the learned potential PET-MAD (97 atoms): 71 s on 16 vCPUs (AMD EPYC).", "a search for a fragment's poses among spectators with the learned potential PET-MAD (109 atoms): 785 s on 16 vCPUs (AMD EPYC).", "r²SCAN+rVV10 single point on a slab in our DFT code, with a search for lower electronic states, 3 runs (108 to 109 atoms): 132 to 288 s each on 16 vCPUs (AMD EPYC, Intel Xeon).", "optB88-vdW single point on a slab in our DFT code, with a search for lower electronic states, 3 runs (108 to 109 atoms): 50 to 106 s each on 16 vCPUs (Intel Xeon).", "RPBE single point on a slab in our DFT code, with a search for lower electronic states, 3 runs (108 to 109 atoms): 41 to 82 s each on 16 vCPUs (AMD EPYC, Intel Xeon).", "rev-vdW-DF2 force constants of an adsorbate by finite differences in our DFT code (109 atoms): 146 s on 16 vCPUs (AMD EPYC)."]}